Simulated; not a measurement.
{"formula": "MnNi3", "space_group": "Pm-3m", "property": "barrier to an atom's migration", "of": {"atom": "Ni", "mechanism": "vacancy", "path": "the easiest"}, "method": {"name": "r²SCAN in a supercell, on paths from nudged elastic bands in the learned potential PET-OMat", "program": "The DFT code, with UPET 0.3.1 and ASE 3.30 for the paths", "known_error": "For vacancies in eight pure metals in our tests, plain r²SCAN missed measured barriers by 0.12 eV on average."}, "notes": ["The barrier is the least energy, above the lowest form of one isolated vacancy, at which the hops that were found join into an endless path. The energy to make the vacancy, its binding to other defects, and zero-point motion are left out.", "The supercell has 64 atoms and repeats every 10.0 Å, with the crystal's lattice held. The vacancy is neutral, since the crystal is a metal.", "The potential's own figures and the size corrections come from structures that the learned potential PET-OMat relaxed and DFT didn't. The potential was trained on PBE.", "Each energy has its own size correction, for the strain between the defect and its periodic copies, which the potential finds in a cell of 256 atoms.", "For such a defect a potential can be much farther from DFT than for a simple ion in a salt. PET-OMat takes no spins as input, and learned mostly from parallel ones.", "The search follows a limited number of forms and hops, and can miss a lower path.", "Fixed settings of the search for hops, unless a run says otherwise: BFGS relaxes the defect's forms to 0.015 eV/Å or for 150 steps, whichever comes first. Each hop is first relaxed halfway along, in up to 5 of the roomiest ways past the atoms in between. Only hops that may bear on a barrier, and a few more, get a band, by one of those ways. Another way gets one only if its middle lies below that band's top, so a lower way can be missed. A band starts with 5 to 9 images between its ends, and has springs of 1 eV/Å² and the improved tangent. FIRE moves it to 0.3 eV/Å or for 25 steps, and then, with its top image climbing and looser limits for the others, to 0.04 eV/Å or for 80 steps. A band that passes a resting place is split there. A top image that hasn't settled is then moved on its own, by BFGS. A hop is given up if its ends relax to other places, if over 0.12 eV/Å is left on its top image, or if an atom jumps over 2.2 Å between images. In a larger cell BFGS relaxes each form and saddle to 0.01 eV/Å or for 110 steps, with a saddle kept from moving along its band. Any band still running 120 minutes into the search is stopped, and so is any relaxation at 180 minutes.", "Fixed settings of DFT's correction of a hop: it takes up to 10 quasi-Newton steps, which start from the potential's force constants and move no atom over 0.2 Å. They end once the next is predicted to change the energy by under 0.02 eV, or 0.06 after the last that is allowed, and that change is added. A saddle whose first forces reach 0.15 eV/Å (rms) is also tested by a step off it, if any step is left.", "The remaining notes are on the crystal's structure and ground state.", "r²SCAN can give a metal moments that are too large, or that the real one lacks, and can choose the wrong order."], "caution": "Some of these results are doubtful; see the notes after them.", "structure": {"cell": {"a": 3.549}, "sites": [["Mn", "1a", 0, 0, 0], ["Ni", "3c", 0, 0.5, 0.5]], "relaxed_in": "r²SCAN", "starting_structure": "a measured one from the Crystallography Open Database"}, "values": {"barrier_eV": 1.22, "path_crosses_the_crystal": "in all three directions", "hops_calculated_in_DFT": [{"between": "two Ni sites", "length_Å": 2.51, "direction": "along ⟨110⟩", "saddle_above_the_lowest_form_eV": 1.22}], "neighbours_of_the_moving_atom": {"at_the_limiting_saddle": "4 Ni at 2.27 to 2.61 Å and 2 Mn at 2.39 Å", "nearest_other_atom_there": "Ni at 2.89 Å", "nearest_Ni_there_had_they_not_moved": "2.08 to 2.65 Å", "nearest_Ni_when_it_is_on_its_lattice_site": "8 at 2.51 Å"}, "size_correction_in_the_barrier_eV": 0.04, "by_the_learned_potential_alone": {"barrier_eV": 1.22, "energies_along_the_limiting_hop_without_size_correction_eV": [0.0, 0.33, 0.92, 1.18, 0.91, 0.32, 0.0], "limiting_hop_bows_by_Å": 0.0}}, "ground_state": {"method": "r²SCAN", "program": "dft", "energy_above_hull_meV_per_atom": 0, "magnetic_order": "ferromagnetic"}, "notes_on_the_results": {"notes": ["For the vacancy, DFT's energy is that of a structure which the potential relaxed and DFT didn't, since DFT's forces on it were already small. Only hops between Ni's own sites were tried, though in an alloy a path through another element's may be lower.", "The supercell's net moment is 87.3 μB with the vacancy at rest, and 88.2 at the saddle, where the moving Ni has 1.0. Each was started from one pattern of spins, and other states of the spins or orbitals, which weren't searched, could shift the barrier.", "On the potential's vacancy and saddle, r²SCAN found forces of 0.07 eV/Å (rms). Relaxing the saddle in r²SCAN moved atoms by up to 0.09 Å. That took 1 step for the saddle.", "Of 3 candidate hops, the potential has a finished band for 1. Those with no finished band include one of 3.55 Å along ⟨100⟩, whose roughly relaxed middle lies at 3.68 eV.", "In the supercell the potential has 1.18 eV for the saddle that limits its own easiest path, and on the same structures, with no atom moved, a second potential, MACE-MPA-0, has 1.30 eV."]}, "run_times": {"this_property": ["The learned potential PET-OMat, relaxations and nudged elastic bands for a vacancy's hops, then single points of the smaller cell in MACE-MPA-0 (63 atoms, at least 1 path, minima and saddles relaxed again with 255 atoms): 54 s on 16 vCPUs (Intel Xeon).", "The learned potential PET-OMat, finite-difference Hessian to precondition DFT's steps, 2 runs (63 atoms): 32 s each on 4 vCPUs (Intel Xeon).", "r²SCAN single point, 3 runs (63 atoms, 4×4×4 k-mesh, spin-polarised): 98 s to 5.4 min each on 16 vCPUs (AMD EPYC), summing to 12 min.", "Together these used 3.4 vCPU-hours."]}}